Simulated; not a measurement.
{"formula": "MnPt6In", "space_group": "P4/mmm", "property": "optical response and colour of a metal", "method": {"name": "r²SCAN", "program": "dft", "known_error": "In our tests on 21 metals, its reflectance near 633 nm missed the measured one by 4 percentage points in the median, but by 19 to 28 in copper, TiN and AuAl₂, and in an earlier test by 38 in VN."}, "notes": ["The spectrum is that of independent particles, without local fields or spin–orbit coupling. The free electrons' damping isn't calculated, but taken as 0.1 eV. The transitions between bands are smeared by 0.1 eV, and their lifetimes, which would smooth peaks and dips, are left out.", "A reflectance is a flat surface's at normal incidence, and the colour is that of its mirror reflection in daylight. They and ε are means over polarisations. The film is free-standing and has that mean ε, and the sunlight is AM1.5G. The sphere is far smaller than the wavelength, and a value for a range is a mean over photon energy. The dip is the lowest clear local minimum from 390 to 750 nm, and its place is only rough.", "These are the figures of the magnetic order that is given, and can change much with that order. The plasma energy and colour can be far off if the moments are false.", "The lowest plasmon is taken as the first energy at which ε₁ rises through zero with an ε₂ under 2, or under 5 if that zero is sharp.", "The remaining notes are on the crystal's structure and ground state.", "r²SCAN can give a metal moments that are too large, or that the real one lacks, and can choose the wrong order."], "values": {"unscreened_plasma_energy_of_free_electrons_eV": 5.33, "least_unscreened_plasma_energy_over_polarisations_eV": 5.18, "polarisation_of_plasmon_and_onset": "none, as they are those of the mean ε", "lowest_plasmon_eV": null, "interband_onset_eV": null, "reflectance_percent": {"450 nm": 65, "550 nm": 59, "633 nm": 59, "650 nm": 59}, "permittivity_at_633_nm": {"ε1": -0.84, "ε2": 27}, "dip_in_reflectance": {"wavelength_nm": 640, "reflectance_percent": 59}, "interband_ε2": {"0.5 eV": 46, "0.75 eV": 49, "1 eV": 38, "1.25 eV": 30, "1.5 eV": 29, "2 eV": 26, "3 eV": 15, "5 eV": 5.4}, "plasmonic_quality_−ε1/ε2_at_633_nm": 0.03, "colour_CIELAB": {"L*": 82, "a*": 1, "b*": -4, "C*": 5}, "sunlight_absorbed_by_an_opaque_piece_percent": 36, "daylight_through_a_10_nm_film_percent": 16, "width_of_hyperbolic_range_eV": 0.0, "absorption_of_a_small_sphere_in_water_um2_per_um3": {"400 to 700 nm": 12, "700 to 1350 nm": 4.6}, "mean_interband_ε2_from_800_to_2500_nm": 38}, "structure": {"cell": {"a": 3.965, "c": 7.922}, "sites": [["Mn", "1a", 0, 0, 0], ["Pt", "1c", 0.5, 0.5, 0], ["Pt", "1d", 0.5, 0.5, 0.5], ["Pt", "4i", 0, 0.5, 0.2416], ["In", "1b", 0, 0, 0.5]], "relaxed_in": "r²SCAN", "starting_structure": "a calculated one from the Alexandria database"}, "ground_state": {"method": "r²SCAN", "program": "dft", "energy_above_hull_meV_per_atom": 5, "magnetic_order": "ferromagnetic"}, "notes_on_the_results": {"notes": ["The free electrons' plasma energy is 5.33 eV (5.4 across c and 5.2 along c). The mean ε₁ first rises through zero at 5.56 eV, but with an ε₂ of 5.1 that is too damped to count as a plasmon. The mean ε has no plasmon up to 24 eV.", "The mean ε₂ of the transitions between bands is already over 1 at 0.3 eV, the lowest energy that is looked at, so no onset is given.", "At 633 nm, by axis, ε is −1.6 + 27i across c and 0.66 + 26i along c. Depending on the polarisation, it reflects 59% across c and 57% along c, a contrast of 2 points.", "The absorption of a small sphere of it in water has no strong, clear peak between 0.5 and 5 eV, but rises to 91 μm² per μm³ by 5 eV. The sphere's plasmon needs ε₁ near −3.5 and a small ε₂.", "From 5.53 eV to 5.99 eV, ε₁ is negative for one polarisation and positive for another, and that is the widest of several such stretches. But to count as hyperbolic it has to be larger in size than ε₂ in both, and no such range is 0.05 eV wide. Within that stretch it comes nearest at 5.59 eV, where ε is 0.26 + 5.2i across c and −0.23 + 5.1i along c."]}, "run_times": {"this_property": ["r²SCAN single point with independent-particle optics (8 atoms, 810 k-points, 405-point k-mesh for the optics, 146 bands, k·p interpolation between the k-points, spin-polarised): 2.6 min on 4 vCPUs (AMD EPYC)."]}}